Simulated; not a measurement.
{"formula": "Ba3Sc2AmO9", "space_group": "P-3m1", "property": "orbital make-up of the electronic states", "method": {"name": "r²SCAN, with Löwdin's projections of the states", "program": "our DFT code", "known_error": "In our tests on 61 crystals, our DFT code and VASP agreed within 0.05 eV on a centre and 1 point on a share nine times in ten, but another choice of orbitals often changes a share by 10 to 60% of itself, and typically moves a centre by 0.1 eV, or by 0.3 for an early metal's d and 0.7 for a metal's p."}, "notes": ["Our DFT code projects the states on free atoms' orbitals, made orthogonal by Löwdin's method, and our own script averages over energy, so counts and shares are approximate.", "A shell's centre is the mean energy of the middle 80% of its filled states, over all its element's atoms, and its marks are the means around their 10% and 90% points. Its count includes its share of the bonds, so a formally empty shell has one too.", "What a shell has below the lowest energy that is counted, as in the 2s bands of N, O and F, is left out, so its count can be short.", "Energies are from the valence-band top, and states are counted down to −12 eV, or −17 for Ba 5p. A shell may have gaps between its marks, so its centre is a mean and needn't be a level. Weight in a distant band can pull a mark far out, and the centre too.", "In reality the 5f states of Am are much changed by spin–orbit coupling and by correlation, which are left out, so their figures are only a rough guide.", "The shares of the highest filled and the lowest empty state are means over any states that are degenerate with them. Those within 0.3 eV can differ, since a flatter band nearby can outweigh that state.", "The rest of the states lies in shells that aren't named, such as most elements' outer s, or in no orbital, as between the atoms. Most metals' empty p shells aren't projected on, so their neighbours' counts and shares take in part of that weight.", "The empty d shell of Ba is projected on for the shares, and not for the counts.", "The d shells of Ba, Sc and Am are wide enough to take in part of the neighbours' states, so their weight in the filled states can be too high.", "These states are calculated without spin–orbit coupling, which would split Ba 5p.", "The remaining notes are on the crystal's structure and ground state.", "Nearly all the compounds of Am from which the hull is built are copies of like elements' compounds, so a missing competing phase is likelier than usual.", "A partly filled 5f shell has several states in r²SCAN, and a calculation can end in one that is up to 0.1 eV per atom above the lowest, with another gap and another ranking of the magnetic orders. In our tests against measurement, r²SCAN bound trivalent americium too weakly, by about 0.8 eV for each Am atom, and tetravalent by 0.4. So it can make americium divalent where it really isn't.", "r²SCAN puts the filled 5f levels of americium too high and the empty ones too low, so the real gap may be much wider than r²SCAN's, as it was by 1.5 to 2 eV in our tests of three dioxides.", "The ground state's two gaps alone don't show whether spin–orbit coupling has inverted the bands.", "r²SCAN can choose the wrong magnetic order, or give one to a crystal that really has none."], "caution": "The crystal's structure or ground state is in some doubt; see the notes after the results.", "structure": {"cell": {"a": 5.919, "c": 7.295}, "sites": [["Ba", "1a", 0, 0, 0], ["Ba", "2d", "1/3", "2/3", 0.3199], ["Sc", "2d", "1/3", "2/3", 0.8489], ["Am", "1b", 0, 0, 0.5], ["O", "3e", 0.5, 0, 0], ["O", "6i", 0.1642, 0.8358, 0.6629]], "relaxed_in": "r²SCAN", "starting_structure": "a guess, made by putting other elements into another crystal's structure, with its cell estimated from like compounds, by learned potentials and a fit to DFT's volumes"}, "values": {"filled_shells": {"Ba 5p": {"electrons_per_atom": 5.9, "centre_eV": -11.01, "lower_mark_eV": -11.3, "upper_mark_eV": -10.1}, "Sc 3d": {"electrons_per_atom": 1.3, "centre_eV": -2.43, "lower_mark_eV": -4.2, "upper_mark_eV": -1.4}, "Am 6d": {"electrons_per_atom": 1.7, "centre_eV": -3.48, "lower_mark_eV": -7.6, "upper_mark_eV": -2.7}, "Am 5f": {"electrons_per_atom": 5.8, "centre_eV": -1.97, "lower_mark_eV": -3.2, "upper_mark_eV": -0.3}, "O 2p": {"electrons_per_atom": 4.9, "centre_eV": -2.13, "lower_mark_eV": -3.7, "upper_mark_eV": -0.7}}, "shares_within_0.3_eV_of_the_valence_band_top_percent": {"O 2p": 48, "Am 5f": 46, "Ba 5d": 3, "the rest": 2}, "shares_within_0.3_eV_of_the_conduction_band_bottom_percent": {"Am 5f": 68, "O 2p": 27, "Ba 5d": 2, "Sc 3d": 1, "the rest": 2}, "shares_of_the_highest_filled_state_percent": {"O 2p": 58, "Am 5f": 39, "Ba 5d": 1, "the rest": 2}, "shares_of_the_lowest_empty_state_percent": {"Am 5f": 71, "O 2p": 23, "Ba 5d": 2, "Sc 3d": 2, "the rest": 2}}, "ground_state": {"method": "r²SCAN", "program": "our DFT code", "energy_above_hull_meV_per_atom": 0, "magnetic_order": "antiferromagnetic", "kind_of_order_is_decided_in_this_method": false}, "notes_on_the_results": {"notes": ["The highest energy at which Ba 5p holds most of the states is −10.75 eV, and the next band begins 6.40 eV above that.", "The remaining notes are on the crystal's structure and ground state.", "The ground state's moments on americium are the spins alone, without the orbital moments that spin–orbit coupling brings. The real moments on americium, and their order, may be quite different, or they may vanish.", "The magnetic order is undecided, since the states that were compared may fill their orbitals differently.", "In its magnetic order, a distortion shifts atoms by up to 0.05 Å, which is averaged out in the structure that is given."]}, "run_times": {"this_property": ["Our DFT code, r²SCAN single point with density of states, 2 runs (30 atoms, 6×6×6 k-mesh, 11×11×11 k-mesh for the density of states, spin-polarised): 4.3 to 5.3 min each on 16 vCPUs.", "Of these, the runs added for the analysis of the shells (methods run: r²SCAN) used 86 vCPU-minutes.", "Of these, the runs added for the analysis of the band edges (methods run: r²SCAN) used 70 vCPU-minutes.", "A calculation may also rest on runs that weren't added for it."]}}